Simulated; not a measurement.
{"formula": "C20H28Cl2CoN8O12", "space_group": "P-1", "property": "Bader charges", "method": {"name": "r²SCAN+rVV10, with Bader's analysis of the density", "program": "our DFT code", "known_error": "In our tests on over 100 crystals, our DFT code's and VASP's mean charges of an element differed by 0.01 e in the median, and by about 0.3 e at most, in perchlorates, where our DFT code's match a calculation with all the electrons."}, "notes": ["Sites are numbered by element in the order of the structure's list, and are given only where an element's atoms differ by 0.05 e or more.", "A Bader charge is not an oxidation state: in a salt it's usually smaller, and in an alloy it also counts how the atoms share the space.", "Our own script averages the atoms' charges, and gives any maximum of the density on a bond between two like atoms of a non-metal or metalloid to those atoms.", "The remaining notes are on the crystal's structure and ground state.", "Without a U, the gap in r²SCAN+rVV10 of a compound with moments on an open d shell can be several times too narrow.", "r²SCAN+rVV10 can choose the wrong magnetic order, or give one to a crystal that really has none."], "caution": "The crystal's structure or ground state is in some doubt; see the notes after the results.", "structure": {"cell": {"a": 8.115, "b": 8.374, "c": 10.515, "alpha": 79.39, "beta": 90.85, "gamma": 76.49}, "sites": [["Co", "1a", 0, 0, 0], ["C", "2i", -0.0009, 0.7254, 0.3727], ["C", "2i", 0.0531, 0.207, 0.755], ["C", "2i", 0.1523, 0.6339, 0.9588], ["C", "2i", 0.1971, 0.2073, 0.8383], ["C", "2i", 0.1956, 0.8872, 0.5792], ["C", "2i", 0.2498, 0.7402, 0.5096], ["C", "2i", 0.3322, 0.2754, 0.7965], ["C", "2i", 0.3075, 0.1387, 0.0509], ["C", "2i", 0.4574, 0.2755, 0.8879], ["C", "2i", 0.4425, 0.2099, 1.0173], ["O", "2i", 0.1028, 0.3233, 0.3247], ["O", "2i", 0.1492, 0.8081, 0.9255], ["O", "2i", 0.3004, 0.3758, 0.4702], ["O", "2i", 0.2881, 0.8528, 0.7004], ["O", "2i", 0.3285, 0.4419, 0.2441], ["O", "2i", 0.385, 0.1581, 0.3522], ["N", "2i", 0.0663, 0.872, 0.1931], ["N", "2i", 0.1464, 0.7689, 0.3896], ["N", "2i", 0.1881, 0.1354, 0.9632], ["N", "2i", 0.1871, 0.8583, 0.2807], ["H", "2i", 0.0556, 0.3451, 0.5505], ["H", "2i", 0.0647, 0.6017, 0.8934], ["H", "2i", 0.0619, 0.9031, 0.5998], ["H", "2i", 0.116, 0.6082, 0.0582], ["H", "2i", 0.1953, 0.8308, 0.8394], ["H", "2i", 0.2147, 1.0017, 0.5183], ["H", "2i", 0.2808, 0.5594, 0.9535], ["H", "2i", 0.2325, 0.6257, 0.57], ["H", "2i", 0.3385, 0.3258, 0.6947], ["H", "2i", 0.2943, 0.0811, 0.1501], ["H", "2i", 0.3822, 0.7227, 0.4853], ["H", "2i", 0.4078, 0.8496, 0.6855], ["H", "2i", 0.4647, 0.7885, 0.9086], ["H", "2i", 0.4359, 0.6723, 0.142], ["Cl", "2i", 0.2783, 0.3267, 0.3468]], "relaxed_in": "r²SCAN+rVV10", "starting_structure": "a measured one from the Crystallography Open Database"}, "values": {"mean_charges_e": {"Co": 1.4, "C": 0.33, "O": -1.1, "N": -0.74, "H": 0.17, "Cl": 3.3}, "charges_of_unlike_sites_e": {"C1": 0.44, "C2": 0.46, "C3": 0.45, "C4": 0.53, "C5": 0.53, "C6": 0.34, "C7": -0.01, "C8": 0.53, "C9": -0.02, "C10": -0.01, "O1": -1.06, "O2": -1.2, "O3": -1.06, "O4": -1.2, "O5": -1.06, "O6": -1.03, "N1": -0.71, "N2": -0.85, "N3": -1.33, "N4": -0.06, "H1": 0.18, "H2": 0.05, "H3": 0.05, "H4": 0.06, "H5": 0.65, "H6": 0.05, "H7": 0.03, "H8": 0.08, "H9": 0.1, "H10": 0.13, "H11": 0.1, "H12": 0.64, "H13": 0.08, "H14": 0.11}, "mean_basin_volumes_Å3": {"Co": 9.3, "C": 9.7, "O": 16.6, "N": 11.9, "H": 5.5, "Cl": 5.4}}, "ground_state": {"method": "r²SCAN+rVV10", "program": "our DFT code", "energy_above_hull_meV_per_atom": 480, "magnetic_order": "ferromagnetic", "kind_of_order_is_decided_in_this_method": false}, "notes_on_the_results": {"notes": ["The basins leave out 3% of the cell, where the density is under 0.001 electrons per bohr³.", "The remaining notes are on the crystal's structure and ground state.", "Its volume ends 8% smaller than in the measured structure from which it began. The calculation leaves out thermal and zero-point expansion.", "The magnetic order is undecided, since the lowest states are too close to rank with confidence. The spins lie 8.1 Å or more apart and hardly couple, so they would be paramagnetic at all but the lowest temperatures.", "With one of its ions in another spin state, the crystal lies about as low, and the real one may be in that state."]}, "run_times": {"this_property": ["Our DFT code, r²SCAN+rVV10 single point with Bader charges (71 atoms, 64 k-points, spin-polarised): 5.2 min on 16 vCPUs (Intel Xeon)."]}}